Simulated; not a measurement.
{"formula": "Ba2CuFe2F14", "space_group": "C2/c", "property": "relaxed structure and formation energy", "method": {"name": "r²SCAN+U (U = 2.5 eV on Fe)", "program": "dft", "known_error": "On oxides and halides with a U in our tests, it missed measured formation enthalpies by 0.03 eV per atom and volumes by 1% on average. Its competing phases and elements may have used any of our builds. Put on one zero, their energies agreed within 0.13 meV per atom in nine of ten, but about one magnetic run in fifty ended in another state."}, "notes": ["The hull is built from a list of measured and predicted phases of these elements, in the same method. Most of those were relaxed by a learned potential and then loosely by DFT, which in a few left the potential's cell as it was.", "The energies of the metals with a U, and of O₂, F₂ and Cl₂, each have a shift that is fitted to measured formation enthalpies.", "In our tests on fluorides of Cr and Co, the method favoured the metal's higher valence by about 0.2 eV per metal atom, which bears on the energy above the hull.", "A label such as F1 counts that element's sites, in the structure's order.", "The formation energy is relative to bcc Ba, fcc Cu, Fe's fitted energy and F₂'s fitted energy.", "Our list of phases has no other structure of this formula, so none was compared.", "r²SCAN+U can choose the wrong magnetic order, or give one to a crystal that really has none."], "caution": "Some of these results are doubtful; see the notes after them.", "structure": {"cell": {"a": 13.963, "b": 5.136, "c": 15.174, "beta": 93.85}, "sites": [["Ba", "8f", 0.181, 0.4916, 0.1245], ["Cu", "4a", 0, 0, 0], ["Fe", "8f", 0.1175, 0.5061, 0.3749], ["F", "8f", -0.0052, 0.4662, 0.833], ["F", "8f", 0.0771, 0.0396, 0.1037], ["F", "8f", 0.0693, 0.3105, 0.4795], ["F", "8f", 0.1446, 0.2126, 0.315], ["F", "8f", 0.1, 0.1907, 0.9443], ["F", "8f", 0.1814, 0.2998, 0.7884], ["F", "8f", 0.2352, 0.4818, 0.4414]], "relaxed_in": "r²SCAN+U (U = 2.5 eV on Fe)", "before_relaxation": {"source": "a calculated one from the Materials Project", "space_group": "C2/c", "cell": {"a": 14.22, "b": 5.464, "c": 15.214, "beta": 91.09}, "sites": [["Ba", "8f", 0.1809, 0.4436, 0.1319], ["Cu", "4a", 0, 0, 0], ["Fe", "8f", 0.1223, 0.4853, 0.3699], ["F", "8f", 0.001, 0.443, 0.8477], ["F", "8f", 0.0591, 0.0525, 0.1017], ["F", "8f", 0.0774, 0.2629, 0.481], ["F", "8f", 0.1247, 0.2189, 0.2938], ["F", "8f", 0.1339, 0.263, 0.953], ["F", "8f", 0.1797, 0.31, 0.7819], ["F", "8f", 0.2461, 0.3904, 0.4155]]}}, "values": {"formation_energy_eV_per_atom": -2.81, "energy_above_hull_meV_per_atom": 45, "band_gap_eV": 0.06, "gap_is_direct": false, "least_direct_gap_eV": 0.07, "density_g_per_cm3": 4.38, "volume_Å3_per_atom": 14.29, "magnetic_order": "ferrimagnetic", "kind_of_order_is_decided_in_this_method": false, "net_moment_μB_per_formula_unit": 7.0, "dimensions_of_bonding": 3, "is_polar": false, "nearest_neighbours_Å": {"Fe–F": 1.79, "Cu–F": 1.86, "Ba–F": 2.59}, "neighbours": {"Ba": "12 F at 2.59 to 3.30 Å [1 more F at 3.43 Å]", "Cu": "6 F (2 at 1.86, 2 at 1.90 and 2 at 1.94 Å) [CuF₆ octahedron, angles 85 to 95°]", "Fe": "6 F at 1.79 to 2.03 Å [FeF₆ octahedron, uneven bonds, angles 83 to 101°]", "F1": "1 Fe at 1.79 Å and 1 Ba at 2.59 Å", "F2": "1 Cu at 1.86 Å and 2 Ba at 2.74 and 3.17 Å", "F3": "1 Cu at 1.90 Å, 1 Fe at 2.03 Å (Cu–F–Fe 138°) and 1 Ba at 2.80 Å", "F4": "1 Fe at 1.81 Å and 2 Ba at 2.79 and 3.30 Å", "F5": "1 Fe at 1.91 Å and 1 Cu at 1.94 Å (Fe–F–Cu 141°)", "F6": "1 Fe at 1.91 Å and 2 Ba at 2.71 Å", "F7": "1 Fe at 1.87 Å and 3 Ba (1 at 2.93, 1 at 2.98 and 1 at 3.06 Å)"}, "shortest_distances_of_other_pairs_Å": {"Cu–Fe": 3.63, "Ba–Fe": 3.76, "Ba–Cu": 3.96}, "lowest_mixture_of_other_formulas": [{"formula": "BaFeF6", "space_group": "C2/m", "share_of_atoms": 0.421, "formation_energy_eV_per_atom": -2.986, "structure_is_by_analogy": true}, {"formula": "Ba3Cu2F12", "space_group": "Pnnm", "share_of_atoms": 0.298, "formation_energy_eV_per_atom": -3.098, "structure_is_by_analogy": true}, {"formula": "FeF3", "space_group": "R-3c", "share_of_atoms": 0.14, "formation_energy_eV_per_atom": -2.638, "structure_is_from": "the Materials Project"}, {"formula": "CuFeF6", "space_group": "R32", "share_of_atoms": 0.14, "formation_energy_eV_per_atom": -2.159, "structure_is_from": "our own calculations"}], "energy_above_that_mixture_meV_per_atom": 45}, "notes_on_the_results": {"notes": ["DFT reaches this structure both by itself and after a learned potential has taken the relaxation's first steps. No distortion of lower symmetry was looked for, except any that an order of spins or orbitals brings, so the crystal may be unstable against one.", "In a separate calculation of its elastic constants at 0 K, a strain lowered the structure's energy, so it came out mechanically unstable. These values are for it undistorted.", "The crystal's relaxation moved far from the starting structure.", "Through its 12 F, Ba shares a face with 1 Fe, edges with 6 Ba, 2 Cu and 3 Fe, and a corner with 1 Fe. Through its 6 F, Cu shares edges with 4 Ba, and corners with 4 Fe. Through its 6 F, Fe shares a face with 1 Ba, edges with 3 Ba, and corners with 1 Ba and 2 Cu.", "The magnetic order is undecided, since the lowest states are too close to rank with confidence.", "Occupations of the d shells' natural orbitals, out of 1 for each spin, with U = 2.5 eV on Fe: Fe, majority 0.99 × 3, 0.98, 0.82 and minority 0.27, 0.23, 0.13, 0.11, 0.10.", "The electrons with a U may settle in several states, and this is the lowest that a search found in this cell.", "The band gap is indirect, from Γ to the zone-boundary point k = (0.5, 0.5, 0). Both edges of the gap belong to the majority spin. The least direct gap within one spin lies at a point near k = (0.18, 0.3, 0.01). Here k is in the reciprocal axes of the conventional cell.", "The crystal has moments on Cu, which has no U, and in our tests on such compounds so narrow a gap in r²SCAN+U was typically a seventh of HSE06's."]}, "run_times": {"relaxation_and_ground_state": ["The learned potential PET-OMat, first guess at the structure, which DFT may not use (38 atoms): 15 s on 4 vCPUs (AMD EPYC).", "r²SCAN+U single point, 95 runs: from 9 s (38 atoms, 12 k-points, spin-polarised, light settings) to 6.0 min (76 atoms, 96 k-points, spin-polarised) on 16 vCPUs, summing to 2.1 h.", "r²SCAN+U search for the lowest filling of the orbitals, 4 runs (38 atoms, spin-polarised, light settings): from 66 s to 29 min (both of those: 9 k-points) on 4 vCPUs (AMD EPYC), summing to 41 min.", "r²SCAN+U search for the lowest filling of the orbitals (38 atoms, 9 k-points, spin-polarised, light settings): 25 s on 16 vCPUs (AMD EPYC).", "r²SCAN+U single point, 3 runs (38 atoms, spin-polarised): from 37 s (40 k-points, light settings) to 6.8 min (24 k-points) on 16 vCPUs (AMD EPYC), summing to 8.2 min.", "r²SCAN+U relaxation (38 atoms, 80 k-points, spin-polarised, 27 steps): 37 min on 16 vCPUs (AMD EPYC).", "r²SCAN+U relaxation, 15 runs: from 35 s (38 atoms, 80 k-points, 2 steps) to 3.8 min (76 atoms, 48 k-points, spin-polarised, 8 steps) on 16 vCPUs (AMD EPYC), summing to 33 min.", "r²SCAN+U relaxation, unconverged (76 atoms, 24 k-points, spin-polarised, 30 steps): 67 min on 16 vCPUs (AMD EPYC).", "r²SCAN+U single point with band energies, 2 runs (38 atoms, 180 k-points, spin-polarised): 1.9 min (bands at 53 k-points) and 3.4 min (bands at 159 k-points) on 16 vCPUs (AMD EPYC).", "Together these used 76 vCPU-hours."]}}